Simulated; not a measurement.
{"formula": "LaTiNbO6", "space_group": "C2", "property": "Seebeck coefficient against doping and temperature", "of": {"carriers": "holes"}, "method": {"name": "Boltzmann equation at a constant relaxation time, on r²SCAN's bands with spin–orbit coupling", "program": "The DFT code and BoltzTraP2 26.3.1", "known_error": "In our only tests with gaps over 1 eV in r²SCAN, on three oxides and TiCoSb, whose gaps reach 2.2 eV, it fell short of all 14 measured coefficients, typically by a third."}, "notes": ["BoltzTraP2 interpolated the bands from 117 k-points that symmetry leaves distinct, and misses further points near the edges by about 3 meV.", "Each mass is that of one parabolic band with as many holes and the same conductivity or Seebeck coefficient.", "The values without an axis are for grains of all orientations side by side. In so low a symmetry the axes are the conductivity's principal ones, which are found anew at each doping and temperature.", "While one sign of carrier conducts, the coefficient depends on how the relaxation time changes with energy, and not on its length. The second set of values has scattering in proportion to the density of states, which in doped crystals missed measurements by more, nearly always falling short, and sometimes had the wrong sign.", "Doping only moves the Fermi level in the static crystal's bands, which is crude at 10²¹ per cm³. Phonon drag and polarons are left out, and whether the crystal can be so doped or so heated isn't calculated.", "The remaining notes are on the crystal's structure and ground state.", "In a wide-gap oxide of Ti, V, Nb, Ta, Mo or W, the gap in r²SCAN is typically 0 to 15% below the measured edge of absorption, by our tests."], "caution": "Some of these results are doubtful; see the notes after them.", "values": {"net_doping_per_cm3": [1e+18, 1e+19, 1e+20, 1e+21], "seebeck_coefficient_microvolt_per_K": {"300 K": [702, 504, 310, 138], "600 K": [802, 604, 406, 215], "900 K": [850, 651, 453, 258]}, "seebeck_coefficient_with_scattering_by_density_of_states_microvolt_per_K": {"300 K": [606, 408, 216, 65], "600 K": [728, 530, 333, 151], "900 K": [793, 594, 397, 206]}, "seebeck_coefficient_by_axis_microvolt_per_K": {"best conducting": {"300 K": [711, 513, 319, 144], "600 K": [802, 604, 406, 214], "900 K": [845, 646, 448, 252]}, "second": {"300 K": [686, 488, 294, 129], "600 K": [794, 596, 399, 210], "900 K": [844, 645, 447, 252]}, "third": {"300 K": [697, 499, 304, 129], "600 K": [809, 610, 413, 226], "900 K": [868, 669, 472, 278]}}, "conductivity_over_relaxation_time_1e18_per_ohm_m_s": {"300 K": [0.0062, 0.062, 0.6, 4.6], "600 K": [0.0037, 0.037, 0.36, 3.3], "900 K": [0.0027, 0.027, 0.27, 2.5]}, "conductivity_over_relaxation_time_by_axis_1e18_per_ohm_m_s": {"best conducting": {"300 K": [0.01, 0.099, 0.96, 7.8], "600 K": [0.0061, 0.061, 0.6, 5.5], "900 K": [0.0045, 0.045, 0.44, 4.2]}, "second": {"300 K": [0.0048, 0.048, 0.46, 3.2], "600 K": [0.0026, 0.026, 0.26, 2.3], "900 K": [0.0019, 0.019, 0.18, 1.7]}, "third": {"300 K": [0.004, 0.039, 0.38, 2.8], "600 K": [0.0023, 0.023, 0.23, 2.0], "900 K": [0.0018, 0.018, 0.18, 1.7]}}, "fermi_level_below_the_valence_band_top_eV": {"300 K": [-0.15, -0.09, -0.03, 0.05], "600 K": [-0.37, -0.25, -0.13, 0.0], "900 K": [-0.61, -0.43, -0.25, -0.07]}, "conductivity_mass_in_electron_masses": {"300 K": [4.5, 4.5, 4.7, 6.1], "600 K": [7.7, 7.7, 7.8, 8.7], "900 K": [10, 10, 10, 11]}, "seebeck_mass_in_electron_masses": {"300 K": [5.0, 5.0, 5.1, 5.4], "600 K": [5.4, 5.5, 5.5, 5.5], "900 K": [5.3, 5.3, 5.3, 5.2]}, "highest_power_factor_over_relaxation_time_1e10_W_per_m_K2_s": {"300 K": 9.0, "600 K": 15, "900 K": 17}, "doping_at_that_power_factor_per_cm3": {"300 K": 6e+20, "600 K": 1e+21, "900 K": 1e+21}, "seebeck_coefficient_at_that_power_factor_microvolt_per_K": {"300 K": 168, "600 K": 215, "900 K": 258}, "gap_of_these_bands_eV": 3.73}, "structure": {"cell": {"a": 11.191, "b": 8.858, "c": 5.273, "beta": 115.06}, "sites": [["La", "2a", 0, 0, 0], ["La", "2b", 0, 0.3796, 0.5], ["Ti", "4c", 0.236, 0.6059, 0.2023], ["Nb", "4c", 0.2304, 0.77, 0.6955], ["O", "4c", 0.1411, 0.6063, 0.7931], ["O", "4c", 0.1406, 0.1498, 0.4041], ["O", "4c", 0.141, 0.2279, 0.9029], ["O", "4c", 0.1406, 0.7678, 0.2865], ["O", "4c", 0.1404, 0.9343, 0.7724], ["O", "4c", 0.1462, 0.4467, 0.2785]], "relaxed_in": "r²SCAN", "starting_structure": "a calculated one from the Materials Project"}, "ground_state": {"method": "r²SCAN", "program": "dft", "energy_above_hull_meV_per_atom": 14, "magnetic_order": "none"}, "notes_on_the_results": {"notes": ["The bands have a gap of 3.73 eV, against a gap of 3.74 eV without spin–orbit coupling. r²SCAN puts empty f bands too low and filled ones too high, so these results would be unreliable if the narrow f bands of La lay near a band edge, which this calculation doesn't tell.", "Within 0.3 eV of their top, the valence bands have maxima at a point near k = (0, 0.6, 0) (2 valleys), at the zone-boundary point k = (0.5, 0.5, 0) (2 valleys, in one spin–orbit branch, 0.13 eV lower), at Γ (one valley, in one spin–orbit branch, 0.17 eV lower), at the zone-boundary point k = (1, 0, 0) (one valley, 0.21 eV lower) and further off at other points. Here k is in the reciprocal axes of the conventional cell. Valleys with a barrier of under 15 meV between them count as one. Where the coupling parts the spins, a valley that is named for a point may lie beside it.", "The highest power factor is sought among the dopings of 10¹⁷ to 10²¹ per cm³ that give the coefficient the carriers' own sign, and leave the Fermi level within 0.5 eV of the gap. At 600 and 900 K it is still rising at one of those limits.", "The remaining notes are on the crystal's structure and ground state.", "The crystal lies 14 meV per atom above another structure of this formula, one from the Materials Project in space group Pna2_1."]}, "run_times": {"this_property": ["r²SCAN+SOC single point with band energies, 2 runs (18 atoms, 45 k-points): 23 s (bands at 54 k-points) and 58 s (bands at 103 k-points) on 16 vCPUs (AMD EPYC).", "BoltzTraP2, band interpolation and Boltzmann transport (18 atoms, 50 bands, 117 irreducible k-points): 11 s on 4 vCPUs (AMD EPYC).", "BoltzTraP2, band interpolation and search for valleys (18 atoms, 50 bands, 117 irreducible k-points): 3 s on 4 vCPUs (AMD EPYC).", "Together these used 23 vCPU-minutes."]}}